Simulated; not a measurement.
{"title": "Cl₂ splitting its Cl–Cl bond, from starts over GaCl and N, on bare GaN(10-10) (after 1 Cl₂)", "sort": "a cation's further halogenation", "process": "chemical etching, by neutral molecules or atoms in a vacuum, with no ions, light or solvent", "equation": "*GaCl + Cl₂(g) → *GaCl–Cl + Cl (on 1 N), where Cl99 is shared with Ga87", "notation": "A star marks an atom that is bound to the rest of the solid, a dot a dangling bond, and (g) one molecule or atom in the gas. A cation is written with every halogen that touches it, shared ones included, and without its other anions, so that isn't its valence.", "surface": "bare GaN(10-10). The surface had already been through *Ga + *N + Cl₂(g) → *Ga–Cl + *N–Cl. Each earlier step gave the lowest such product that a search found, whatever its barrier.", "molecules": ["Cl₂, chlorine"], "series": [{"series": "A molecule parts over two of the surface's atoms (the etchant: Cl₂; the proton's relay: none; the earlier steps: 1 × Cl₂ on one cation; the atoms to which its halves are drawn: a cation and N)", "what_changes": "the surface and its site", "here": "bare GaN(10-10); Ga and N"}, {"series": "A molecule parts over two of the surface's atoms (the etchant: Cl₂; the proton's relay: none; the surface: bare GaN(10-10); the atoms to which its halves are drawn: Ga and N; the earlier steps' gas: Cl₂)", "what_changes": "the number of earlier steps on that atom", "here": "1"}], "method": {"slab": "The slab was cut from the bulk crystal, with 4 bilayers and a bare, relaxed back. The lowest 2 are held. For this record DFT relaxed all but the 48 held atoms of the slab's 98 (Ga₄₈N₄₈Cl₂), in a periodic cell of 10.85 by 10.35 Å at 118° (0.99 nm²) that is 25 Å high.", "dft": "Plane-wave PAW DFT, with a cutoff of 510 eV (around which the plane waves fade out), the Γ point alone, Gaussian smearing of 0.01 eV and a dipole correction. Each gas is one molecule in a box, at the same cutoff. Structures were converged on r²SCAN+rVV10's own forces, to 0.03 eV/Å unless a doubt says otherwise, by our optimiser, in which a learned potential only chooses the next point. Each energy is then a single point with a search for lower electronic states, magnetic ones included. The values in HSE06-D3(BJ), rev-vdW-DF2, RPBE and ωB97M-V are such single points on r²SCAN+rVV10's structures, and not those methods' own minima or saddles. RPBE has no dispersion term, so can put a state that dispersion binds, as it does a large adsorbed molecule, far too high.", "search": "Paths were searched with the potential PET-MAD (PET-MAD-S 1.6, learned from r²SCAN without spin), with D3(BJ) added. From 5 choices of reacting atoms it relaxed 128 poses with the bonds half made, tried to climb from 18 of them to saddles, and drove the bonds from 10 other starts, and found 12 paths, repeats included. The choices were of these sorts: over two bonded atoms; over two atoms that aren't bonded. 2 of the lowest paths were then tried in DFT. The record gives one that runs downhill from the gas if there is one, and otherwise the lowest, preferring those without side reactions. Each saddle has a negative curvature in DFT, and was followed down on both sides. A lower path, or another reaction altogether, may exist. Any barrier between the gas and the path's start wasn't searched for in DFT. Beside those counts, a second search from 26 new starts, with another learned potential, offered DFT no further path.", "zero_point_terms": "They are harmonic, from the vibrations of 11 atoms at and around the reacting bonds, with all the others held.", "warnings": "The optimiser's points go through the program's interface for dynamics, which can warn of a trajectory's energy whenever the search jumps to an unrelated structure. A real change of electronic state at a given structure shows against its single point, and is then listed as a doubt."}, "known_errors": ["This sort of step hasn't been checked against measurements. Where 17 saddles from the same search were set against experiments, mostly for small molecules on silicon and metals, r²SCAN+rVV10's energy from the gas was off by 0.38 eV on average (70% of their mean size), and too low in 16.", "In a random 44 steps with a whole barrier, a harder search from another seed moved that by a mean 0.04 eV (3%), and lowered no highest saddle by over 0.05 eV, but in two it found only a barrier 0.3 or 0.5 eV (5 or 48%) higher. Of eight with a partial or stray path, it lowered one by 1.05 eV (75% of those barriers' mean). Of 11 with no barrier, it gave a saddle in one. ", "Energies are electronic ones, extrapolated to no smearing, with no zero-point, thermal or entropy terms and no spin–orbit coupling. They hold for this slab and coverage, and the slab's size wasn't varied for this case.", "A surface that earlier steps prepared may not be in its lowest form. "], "doubts": ["In this step both of the molecule's halves form new bonds. A step in which one atom is taken and the rest escapes as a radical wasn't searched, and may be easier.", "Some of these results are doubtful; see the notes after them."], "reacting_bonds": {"mechanism_searched": "The molecule's Cl goes to Ga. Its other Cl is drawn towards N, but may end elsewhere.", "site_and_mechanism": "over two atoms that aren't bonded", "bonds_to_form": ["Ga85–Cl99"], "bonds_to_break": ["Cl99–Cl100"], "pairs_that_the_search_drew_together": ["N93–Cl100"]}, "outcome": "One saddle was found on the path. The path's end is barely a minimum, and would hardly last. The reacting atom loses a halogen on the way, so the path doesn't end in the named product. On its path the gas has already split at other atoms by the path's start, at -2.95 eV in r²SCAN+rVV10, and the way on to the named cation is uphill.", "values": [{"quantity": "barrier, for a later part of the step, on a path to another product", "definition": "The energy of the saddle less that of the path's start.", "eV": {"r²SCAN+rVV10": 0.57, "HSE06-D3(BJ)": 0.61, "rev-vdW-DF2": 0.5, "RPBE": 0.56, "ωB97M-V": 0.6}, "agreement": "The slab's 4 methods with dispersion span 0.11 eV, or 19% of r²SCAN+rVV10's value.", "zero_point_term_to_add_eV": {"r²SCAN+rVV10": -0.01}}, {"quantity": "saddle's energy from the gas, for a later part of the step, on a path to another product", "definition": "The energy of the saddle less that of the reactants apart. It's negative where the saddle lies below the gas's level.", "eV": {"r²SCAN+rVV10": -2.38, "HSE06-D3(BJ)": -2.35, "rev-vdW-DF2": -2.15, "RPBE": -1.33, "ωB97M-V": -2.36}, "agreement": "The slab's 4 methods with dispersion agree on the sign, and span 0.23 eV, or 10% of r²SCAN+rVV10's value. RPBE, without dispersion, has the same sign as r²SCAN+rVV10.", "zero_point_term_to_add_eV": {"r²SCAN+rVV10": 0.02}}, {"quantity": "reverse barrier, for a part of the step, with further reactions", "definition": "The energy of the saddle less that of the path's end. It isn't that of the equation as written, since other bonds have changed too (in the path's end, Ga85–Cl97 parted).", "eV": {"r²SCAN+rVV10": 0.03, "HSE06-D3(BJ)": 0.05, "rev-vdW-DF2": 0.01, "RPBE": 0.03, "ωB97M-V": 0.04}, "agreement": "The slab's 4 methods with dispersion span 0.04 eV.", "zero_point_term_to_add_eV": {"r²SCAN+rVV10": -0.01}}, {"quantity": "adsorption energy", "definition": "The energy of the adsorbed complex less that of the reactants apart. It's negative where the gas binds, before it reacts. Only places near the reacting sites were searched.", "eV": {"r²SCAN+rVV10": -0.82, "HSE06-D3(BJ)": -0.69, "rev-vdW-DF2": -0.75, "RPBE": -0.23, "ωB97M-V": -0.35}, "agreement": "The slab's 4 methods with dispersion agree on the sign, and span 0.47 eV, or 57% of r²SCAN+rVV10's value. RPBE, without dispersion, has the same sign as r²SCAN+rVV10.", "zero_point_term_to_add_eV": {"r²SCAN+rVV10": 0.02}}, {"quantity": "reaction energy, with further reactions", "definition": "The energy of the path's end less that of the reactants apart. It's negative where the step releases energy. The product is the minimum in which this path ends, and may not be the lowest. It isn't that of the equation as written, since other bonds have changed too (in the path's end, Ga85–Cl97 parted).", "eV": {"r²SCAN+rVV10": -2.41, "HSE06-D3(BJ)": -2.39, "rev-vdW-DF2": -2.17, "RPBE": -1.37, "ωB97M-V": -2.4}, "agreement": "The slab's 4 methods with dispersion agree on the sign, and span 0.24 eV, or 10% of r²SCAN+rVV10's value. RPBE, without dispersion, has the same sign as r²SCAN+rVV10.", "zero_point_term_to_add_eV": {"r²SCAN+rVV10": 0.03}}], "notes": ["No rate is given, since the barrier or the vibrations that were calculated don't support one."], "states": {"about": "All of these are r²SCAN+rVV10's, unless a key names another method. An atom's number is its place in the cell, and a bonded neighbour is any atom within about 1.3 times the sum of the covalent radii, which at a saddle can be a mere contact. Energies count from the surface before the step, with any arriving gas far away. An imaginary wavenumber is from DFT's curvature along a direction that the optimiser's model gave, so its size is a lower limit. A slab's gap and edges are those of the whole thin slab at its k-points, surface states and underside included, so they aren't the material's own. Where a molecule has no bound empty level, its LUMO is a state of its box. The dipole is the whole cell's, and is positive where its positive end is on top.", "in_order": [{"state": "the surface before the step", "is": "a minimum", "bonded_neighbours_Å": {"Ga85": "N79 1.94, N81 1.94, N91 2.00, Cl97 2.15", "N93": "Ga87 1.82, Ga76 1.87, Ga78 1.89"}, "bader_charges_e": {"Ga85": 1.68, "N93": -1.59}, "gap_eV": {"r²SCAN+rVV10": 1.99, "HSE06-D3(BJ)": 2.89}, "band_edges_from_the_vacuum_eV": {"r²SCAN+rVV10": {"highest_filled": -6.37, "lowest_empty": -4.37}, "HSE06-D3(BJ)": {"highest_filled": -6.85, "lowest_empty": -3.96}}, "dipole_e_Å": -0.3}, {"state": "the arriving gas", "is": "a molecule of Cl₂", "lengths_Å": {"Cl99–Cl100": 1.99}, "bonded_neighbours_Å": {"Cl99": "Cl100 1.99", "Cl100": "Cl99 1.99"}, "bader_charges_e": {"Cl99": 0.0, "Cl100": 0.0}, "homo_lumo_gap_eV": {"r²SCAN+rVV10": 3.47, "HSE06-D3(BJ)": 4.75}}, {"state": "the adsorbed complex", "is": "a minimum off the path, the lowest that was found with the gas whole, which may lie at another site", "energy_eV": -0.82, "lengths_Å": {"Cl99–Cl100": 2.15, "Cl99–Ga90": 2.36, "Cl99–N96": 2.39}, "bonded_neighbours_Å": {"Ga90": "N96 1.87, N79 1.89, N84 1.90, Cl99 2.36", "N96": "Ga74 1.87, Ga90 1.87, Ga77 1.89", "Cl99": "Cl100 2.15, Ga90 2.36", "Cl100": "Cl99 2.15"}, "bader_charges_e": {"Ga90": 1.65, "N96": -1.49, "Cl99": -0.08, "Cl100": -0.17, "sum over the atoms from the gas": -0.24}, "gap_eV": {"r²SCAN+rVV10": 1.97, "HSE06-D3(BJ)": 2.86}, "dipole_e_Å": -0.51, "other_bonds_since_the_reactants": "Ga90–Cl99 formed"}, {"state": "the path's start", "is": "a minimum", "energy_eV": -2.95, "lengths_Å": {"Ga85–Cl99": 4.11, "Cl99–Cl100": 3.44, "N93–Cl100": 1.78}, "bonded_neighbours_Å": {"Ga85": "N81 1.94, N79 1.94, N91 2.02, Cl97 2.15", "N93": "Cl100 1.78, Ga76 1.95, Ga78 1.98, Ga87 2.02", "Cl99": "Ga87 2.15", "Cl100": "N93 1.78"}, "bader_charges_e": {"Ga85": 1.68, "N93": -1.15, "Cl99": -0.6, "Cl100": -0.04, "sum over the atoms from the gas": -0.64}, "gap_eV": {"r²SCAN+rVV10": 1.99, "HSE06-D3(BJ)": 2.88}, "dipole_e_Å": -0.49, "other_bonds_since_the_reactants": "Ga87–Cl99 formed"}, {"state": "the saddle", "is": "a saddle", "energy_eV": -2.38, "lengths_Å": {"Ga85–Cl99": 2.5, "Cl99–Cl100": 3.47, "N93–Cl100": 1.77}, "angles_deg": {"Cl100–Cl99–Ga85": 98}, "imaginary_wavenumber_per_cm": 51, "bonded_neighbours_Å": {"Ga85": "N79 1.91, N81 1.93, N91 2.00, Cl99 2.50", "N93": "Cl100 1.77, Ga76 1.96, Ga87 1.99, Ga78 2.00", "Cl99": "Ga87 2.35, Ga85 2.50", "Cl100": "N93 1.77"}, "bader_charges_e": {"Ga85": 1.67, "N93": -1.15, "Cl99": -0.58, "Cl100": -0.04, "sum over the atoms from the gas": -0.61}, "gap_eV": {"r²SCAN+rVV10": 1.75, "HSE06-D3(BJ)": 2.65}, "dipole_e_Å": -0.33, "other_bonds_since_the_reactants": "Ga87–Cl99 and Ga90–Cl97 formed, and Ga85–Cl97 parted"}, {"state": "the path's end", "is": "a minimum", "energy_eV": -2.41, "lengths_Å": {"Ga85–Cl99": 2.45, "Cl99–Cl100": 3.49, "N93–Cl100": 1.77}, "bonded_neighbours_Å": {"Ga85": "N79 1.90, N81 1.91, N91 1.99, Cl99 2.45", "N93": "Cl100 1.77, Ga76 1.96, Ga87 1.98, Ga78 2.00", "Cl99": "Ga87 2.39, Ga85 2.45", "Cl100": "N93 1.77"}, "bader_charges_e": {"Ga85": 1.67, "N93": -1.16, "Cl99": -0.58, "Cl100": -0.03, "sum over the atoms from the gas": -0.6}, "gap_eV": {"r²SCAN+rVV10": 1.7, "HSE06-D3(BJ)": 2.6}, "dipole_e_Å": -0.37, "other_bonds_since_the_reactants": "Ga87–Cl99 and Ga90–Cl97 formed, and Ga85–Cl97 parted"}]}, "structures": {"about": "Positions in Å of the reacting groups and the atoms that hold them, with the vacuum along +z. The minima and saddles are r²SCAN+rVV10's. The slab is periodic in its plane, so two bonded atoms may be printed a cell apart.", "the path's start": "Ga76 -2.16 10.63 14.18; Ga78 0.73 12.17 14.22; N79 -3.37 6.28 14.24; N81 -0.63 7.82 14.33; Ga85 -2.31 7.55 15.25; Ga87 0.51 9.08 15.26; N91 -3.27 9.32 15.10; N93 -0.45 10.85 15.10; Cl97 -2.37 7.00 17.33; Cl99 1.00 8.84 17.33; Cl100 -0.80 11.69 16.63", "the saddle": "Ga76 -2.16 10.62 14.19; Ga78 0.72 12.20 14.25; N79 -3.36 6.30 14.24; N81 -0.63 7.77 14.15; Ga85 -2.25 7.55 15.18; Ga87 0.39 9.02 15.14; N91 -3.25 9.28 15.12; N93 -0.44 10.82 15.11; Cl97 -4.09 6.06 17.20; Cl99 -0.69 8.14 17.04; Cl100 -0.74 11.59 16.68", "the path's end": "Ga76 -2.16 10.63 14.18; Ga78 0.72 12.20 14.24; N79 -3.37 6.30 14.31; N81 -0.61 7.77 14.13; Ga85 -2.23 7.58 15.13; Ga87 0.40 9.03 15.13; N91 -3.25 9.29 15.10; N93 -0.44 10.82 15.10; Cl97 -4.59 5.65 17.30; Cl99 -0.75 8.10 17.01; Cl100 -0.74 11.58 16.68"}, "notes_on_the_results": {"doubts": ["At the path's start Cl99–Cl100 parted already. No saddle was located for that, and one may lie higher.", "By the path's end, Ga85–Cl97 parted too. The search didn't ask for that, and the energies include it.", "One of the potential's lowest adsorbed complexes reacted as DFT relaxed it, by this step or another, so there may be a way with no barrier."]}, "run_times": ["search for the lowest product with the learned potential PET-MAD and D3(BJ), 2 runs (98 to 100 atoms): 290 to 321 s each on 16 vCPUs (AMD EPYC).", "r²SCAN+rVV10 relaxation, with the learned potential PET-MAD choosing the steps, 6 runs (96 to 100 atoms): 20 to 125 s each on 16 vCPUs (AMD EPYC).", "r²SCAN+rVV10 single point, with a search for lower electronic states, 9 runs (96 to 100 atoms): 33 to 65 s each on 16 vCPUs (AMD EPYC).", "r²SCAN+rVV10 relaxation of a molecule in the DFT code, with the learned potential PET-MAD choosing the steps (2 atoms): 10 s on 8 vCPUs (AMD EPYC).", "r²SCAN+rVV10 single point of a molecule in the DFT code, with a search for lower electronic states (2 atoms): 13 s on 8 vCPUs (AMD EPYC).", "relaxations with the learned potential PET-MAD and D3(BJ) (98 atoms): 154 s on 8 vCPUs (AMD EPYC).", "search for the step's paths with the learned potential PET-MAD and D3(BJ) (100 atoms): 1,016 s on 16 vCPUs (AMD EPYC).", "starts for a second search with the learned potential PET-MAD and D3(BJ) (100 atoms): 151 s on 8 vCPUs (Intel Xeon).", "searches for saddles and their ends with a learned potential, and not DFT (100 atoms): 76 s on one shared H100.", "r²SCAN+rVV10 search for saddles and their ends in the DFT code, with the learned potential PET-MAD choosing the steps, 3 runs (100 atoms): 277 to 2,272 s each on 16 vCPUs (AMD EPYC).", "rev-vdW-DF2 single point of a molecule in the DFT code, with a search for lower electronic states (2 atoms): 9 s on 8 vCPUs (AMD EPYC).", "RPBE single point of a molecule in the DFT code, with a search for lower electronic states (2 atoms): 5 s on 8 vCPUs (AMD EPYC).", "HSE06-D3(BJ) single point of a molecule in the DFT code, with a search for lower electronic states (2 atoms): 9 s on 8 vCPUs (AMD EPYC).", "ωB97M-V single point of a molecule in the DFT code, with a search for lower electronic states (2 atoms): 19 s on 8 vCPUs (AMD EPYC).", "rev-vdW-DF2 single point, with a search for lower electronic states, 2 runs (98 to 100 atoms): 28 to 32 s each on 16 vCPUs (AMD EPYC).", "RPBE single point, with a search for lower electronic states, 2 runs (98 to 100 atoms): 19 to 34 s each on 16 vCPUs (AMD EPYC).", "HSE06-D3(BJ) single point, with a search for lower electronic states (98 atoms): 12 s on one H200.", "ωB97M-V single point, with a search for lower electronic states (98 atoms): 19 s on one H200.", "rev-vdW-DF2 single points on 3 structures in the DFT code, with a search for lower electronic states (100 atoms): 119 s on 16 vCPUs (AMD EPYC).", "RPBE single points on 3 structures in the DFT code, with a search for lower electronic states (100 atoms): 59 s on 16 vCPUs (AMD EPYC).", "HSE06-D3(BJ) single points on 3 structures in the DFT code, with a search for lower electronic states (100 atoms): 30 s on one H200.", "ωB97M-V single points on 3 structures in the DFT code, with a search for lower electronic states (100 atoms): 50 s on one H200.", "r²SCAN+rVV10 force constants by finite differences in the DFT code, 5 runs (98 to 100 atoms): 263 to 388 s each on 16 vCPUs (AMD EPYC).", "r²SCAN+rVV10 force constants by finite differences in the DFT code (2 atoms): 23 s on 8 vCPUs (AMD EPYC).", "HSE06-D3(BJ) single point, with a search for lower electronic states (100 atoms): 12 s on one H100.", "ωB97M-V single point, with a search for lower electronic states (100 atoms): 20 s on one H100."]}